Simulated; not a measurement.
{"formula": "LaMg2Ag2Sn2", "space_group": "R-3m", "property": "Bader charges", "method": {"name": "r²SCAN, with Bader's analysis of the density", "program": "our DFT code", "known_error": "In our tests on over 100 crystals, our DFT code's and VASP's mean charges of an element differed by 0.01 e in the median, and by about 0.3 e at most, in perchlorates, where our DFT code's match a calculation with all the electrons."}, "notes": ["A Bader charge is not an oxidation state: in a salt it's usually smaller, and in an alloy it also counts how the atoms share the space.", "Our own script averages the atoms' charges, and gives any maximum of the density on a bond between two like atoms of a non-metal or metalloid to those atoms.", "Electrons between the atoms, as in an electride, count as an atom's unless the density has a maximum there.", "The values leave out spin–orbit coupling."], "structure": {"cell": {"a": 4.671, "c": 25.812}, "sites": [["La", "3a", 0, 0, 0], ["Mg", "6c", 0, 0, 0.139], ["Ag", "6c", 0, 0, 0.4421], ["Sn", "6c", 0, 0, 0.2589]], "relaxed_in": "r²SCAN", "starting_structure": "a calculated one from the Alexandria database"}, "values": {"mean_charges_e": {"La": 1.43, "Mg": 1.53, "Ag": -1.07, "Sn": -1.18}, "mean_basin_volumes_Å3": {"La": 25.3, "Mg": 6.8, "Ag": 27.1, "Sn": 34.7}}, "ground_state": {"method": "r²SCAN", "program": "our DFT code", "energy_above_hull_meV_per_atom": 14, "magnetic_order": "none"}, "run_times": {"this_property": ["Our DFT code, r²SCAN single point with Bader charges (7 atoms, 578 k-points): 30 s on 4 vCPUs (AMD EPYC)."]}}